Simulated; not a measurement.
{"formula": "Zn4SeS3", "space_group": "P-43m", "property": "point defect", "of": {"defect": "Sm on Zn's site"}, "method": {"name": "r²SCAN supercell at one k-point, searched from several starting structures in PBEsol, corrected for its size, and set against HSE06's band edges, with the energies of the states that are stable or nearly so from a larger supercell of 96 atoms, with the 4f electrons of Sm held in the core, as many as Sm³⁺ has", "program": "VASP 6.6.1, with our DFT code for the band edges and the permittivity, and pydefect 0.10.1 for the correction", "known_error": "This sort of defect wasn't checked systematically, but donors' levels deeper than 0.1 eV were 0.4 eV from measured ones on average, and anion vacancies' 0.6 eV; any level at which the 4f shell of Sm gains or loses an electron is missing, and so is any charge that needs one; formation energies were 0.5 eV off for Schottky and Frenkel pairs, nearly all in halides, and a like calculation of neutral oxygen vacancies was 0.8 eV off; those tests had no larger supercell."}, "notes": ["The 4f electrons of Sm are held in the core, so any band edge, level or trapping that they would bring is left out.", "The remaining notes are on the crystal's structure and ground state.", "The gap in r²SCAN is typically 20 to 30% too narrow, by our tests."], "caution": "Some of these results are doubtful; see the notes after them.", "values": {"host_band_gap_eV": 3.03, "stable_charges": [1, 0, -1], "transition_levels": [{"charges": "+1/0", "above_valence_band_eV": 3.0, "below_conduction_band_eV": 0.03, "kind": "shallow donor"}, {"charges": "0/-1", "above_valence_band_eV": 3.01, "below_conduction_band_eV": 0.02}], "formation_energy_with_fermi_level_at_valence_band_top_eV": {"+1": -0.18, "0": 2.81, "-1": 5.82}, "formation_energy_with_fermi_level_in_mid_gap_eV": 1.33, "growth_for_these_energies": {"favours_the_defect": "most", "chemical_potentials_from_elements_at_0_K_eV": {"Sm": -3.06, "Zn": 0.0}, "in_equilibrium_with": ["the phases into which the crystal would decompose, in its place", "elemental Zn", "solid ZnSe from the Materials Project", "solid Sm₂S₃ from the Materials Project"]}}, "structure": {"cell": {"a": 5.459}, "sites": [["Zn", "4e", 0.2563, 0.2563, 0.2563], ["Se", "1a", 0, 0, 0], ["S", "3c", 0, 0.5, 0.5]], "relaxed_in": "r²SCAN", "starting_structure": "an ordered model of a disordered alloy, made by putting other elements into a structure from the Materials Project or the Crystallography Open Database and relaxing it with the learned potential PET-OMat"}, "ground_state": {"method": "r²SCAN", "program": "our DFT code", "energy_above_hull_meV_per_atom": 8, "magnetic_order": "none"}, "notes_on_the_results": {"notes": ["Charges from +1 to −3 were calculated, in a supercell of 48 atoms whose images lie 9.5 Å apart. There, at one mean-value k-point, away from Γ, VASP relaxed 19 defect structures with PBEsol, and then, with r²SCAN, the best at each charge that the defect held. A relaxation stops, often at its first step in the second functional, once it is predicted to gain under 4 meV more in the first or 8 meV in the second, and that gain is counted. One that runs out of steps may have up to 50 meV left. The size correction (after Kumagai and Oba) uses a static permittivity of 8.8.", "Aligned by the mean electrostatic potential, HSE06's valence-band top lies 0.42 eV below r²SCAN's, and its conduction-band bottom 0.21 eV above r²SCAN's, whose gap is 2.40 eV with the supercell's settings. Unless it is said below, a deep level stays put while those edges move, so its depth changes by that edge's shift.", "With r²SCAN, VASP also relaxed the states that are stable or nearly so in a larger supercell, of 96 atoms whose images lie 13.4 Å apart, and corrected them likewise. That changed their energies by −0.02 eV at +1, −0.07 eV at 0 and +0.01 eV at −1. The results include those changes, while the structures and any other state's energy are the first cell's. Counting from the valence-band top, the first cell alone gave (+1/−1) at 2.99 eV.", "The level (+1/0) is shallow: no deeper state of its electron was found by a search that began in PBEsol, and a hydrogen-like model with a calculated band mass of 0.19 free-electron masses binds it by roughly 0.034 eV.", "At a charge of +1, it has 3 S at 2.65 Å and 1 Se at 2.72 Å, where Zn had 3 S at 2.34 Å and 1 Se at 2.42 Å. At a charge of −1, it has 3 S at 2.63 to 2.71 Å, 1 Se at 2.84 Å and 2 Zn at 3.00 to 3.11 Å, where Zn had 3 S at 2.34 Å and 1 Se at 2.42 Å, and lies 0.3 Å off the site, and one Zn atom has moved 0.9 Å towards the defect's site.", "These energies put the crystal 8 meV per atom above its competing phases of other formulas, which is within the functional's error, so it is taken as level with them, which narrows the chemical potentials' range or fixes them.", "With the Fermi level at the valence-band top, the formation energy is 9.87 eV at a charge of −2 and 13.21 eV at −3. By these runs those charges are never stable, and in a larger cell the defect may not keep them.", "With the Fermi level less than 0.18 eV above the valence-band top its energy is below zero, so it would form until it had pushed the Fermi level back.", "The level (0/−1) lies so near the conduction-band bottom that the charge −1 may not be stable. Only the nearest neighbours are listed, so longer bonds may be left out. HSE06 often makes so wide a gap too narrow, by a few tenths of an eV or, in the widest, by over 2 eV, so levels may lie further from one edge or both than is given, and one just inside the true gap may be missed. The edges' error also passes into the formation energies of charged states, and of those with a shallow or localised carrier."]}, "run_times": {"this_property": ["Our DFT code, r²SCAN single point (8 atoms, 54 k-points): 4 s on 4 vCPUs (AMD EPYC).", "Our DFT code, HSE06 single point with band energies (8 atoms, 54 k-points, bands at 1 k-point): 17 s on 16 vCPUs (AMD EPYC).", "Our DFT code, r²SCAN single point with band energies (8 atoms, 108 k-points, bands at 4 k-points): 7 s on 4 vCPUs (AMD EPYC).", "Our DFT code, r²SCAN DFPT Γ-point phonons, permittivity and Born charges with their ground state (8 atoms, 5×5×5 k-mesh, 5×5×5 k-mesh for the density and further k-points of its own for the field's response): 19 s on 16 vCPUs (AMD EPYC).", "pydefect, finite-size charge corrections, 28 runs: 2 to 4 s each on 4 vCPUs, summing to 67 s.", "Its runs, timed or not, include those on the perfect crystal, and any on an element, but not those behind its hull of competing phases."]}}